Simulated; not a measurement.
{"material": "NbNi₃ on SiGe(001)", "family": "metallic compounds on silicon and germanium", "design": {"semiconductor": "SiGe", "face": "(001)", "contact": "NbNi3"}, "name": "NbNi₃ on SiGe(001)", "semiconductor": "SiGe", "semiconductor_face": "(001)", "contact": "NbNi3", "contact_structure": "relaxed from COD 1522733", "contact_space_group": "Pmmn", "spin": "none, so any magnetic order is left out", "terminating_element": null, "segregated_element": null, "method": "Periodic cells of alternating semiconductor and contact, each with two interfaces and its own orientation of the contact, which takes the strain. The learned potential PET-MAD chose each cell's endings and arrangement. Our DFT code then relaxed all but the semiconductor's middle in r²SCAN (PAW, 480 eV). A barrier joins r²SCAN's Fermi level to the bulk's HSE06 band edges through the electrostatic potential in that middle, with spin–orbit coupling in the valence edge. It and the interface energy are means of the cell's two interfaces. The interface energy is against the bulk semiconductor and the strained contact, whose strain energy is the learned potential's, at the chemical potentials given, which are in the middle of any range that is left free, and against the pure element for any added atoms. That with no reservoir has each cell at the potentials that favour it least, of those that the two crystals allow. A relaxation has settled once its forces are under 0.12 eV/Å and the next step promises under 0.03 eV, or once they are under 0.35 eV/Å and two steps have gained under 0.03 eV.", "check_against_measurements": {"summary": "This method failed its comparison with measurements on such contacts. Against published barriers of 12 compound contacts on Si and Ge, half of them sputtered nitrides and most with one reading, it was 0.30 eV off (root mean square). The difference between two contacts was 0.36 eV off, which is worse than the 0.26 eV of predicting none, and had the right sign in only 7 of 18 pairs that differ by 0.2 eV or more. Three of the nitrides, including the worst miss, had an amorphous layer at the interface, which the calculation lacks, but it fails without them too. SiGe and interface energies are unchecked. So these values are this method's, and aren't known to be a real contact's.", "properties": {}}, "notes": ["every interface is clean and at 0 K; the search lets the outer 3 to 4 Å of each crystal mix, which for a reactive metal can take up most or all of the contact, as that may be only 11 Å thick", "the search is short and can miss the lowest arrangement, and the barriers have no image lowering or band bending", "the k-mesh is shifted to leave out the zone's centre, so states at a band's very edge aren't sampled; a negative barrier means that the Fermi level lies in the band, and its size is rough", "VASP supplied the band edges' small steps from the k-mesh to the true extrema, and the spin–orbit shift", "SiGe is an ordered crystal, which stands for the alloy with equal parts"], "caution": "Some of these results are doubtful; see the notes after them.", "electron_barrier_eV": 0.76, "hole_barrier_eV": 0.28, "hse06_band_gap_eV": 1.03, "interface_energy_J_per_m2": 0.27, "interface_energy_with_no_reservoir_J_per_m2": 0.53, "values_are": "means over the cells", "cells_without_a_result": 0, "barrier_standard_error_eV": 0.1, "barrier_standard_error_is": "from the 0.14 eV by which such a contact's cells usually scatter", "chemical_potentials_against_the_elements_eV": {"Si": 0.01, "Ge": 0.01, "Nb": -0.58, "Ni": -0.18}, "cells": [{"contact_face": "(110)", "contact_strains_percent": [5.6, -2.1], "area_angstrom2": 92.2, "formula": "Ge48Nb18Ni74Si55", "electron_barrier_eV": 0.78, "hole_barrier_eV": 0.26, "interface_energy_J_per_m2": 0.14, "depth_of_the_deepest_atom_whose_bonding_differs_from_the_bulks_angstrom": 4.2, "k_mesh": [4, 2, 1], "largest_force_eV_per_angstrom": 0.061, "relaxation_settled": true, "thickest_mixed_layer_angstrom": 2.5, "contact_atoms": 92, "contact_atoms_over_3.6_angstrom_from_the_semiconductors": 40, "structure_from_the_learned_potential": {"lattice_angstrom": [[7.841, 0.0, 0.0], [0.0, 11.762, 0.0], [1.979, 0.426, 34.741]], "species": ["Ni", "Ni", "Ni", "Ni", "Ni", "Ni", "Nb", "Nb", "Nb", "Nb", "Nb", "Nb", "Ni", "Ni", "Ni", "Ni", "Ni", "Ni", "Si", "Ni", "Ni", "Ni", "Ni", "Ni", "Si", "Ni", "Ni", "Ni", "Si", "Ni", "Si", "Si", "Si", "Ni", "Ge", "Ge", "Ni", "Ni", "Ni", "Ge", "Ge", "Ge", "Ge", "Si", "Si", "Si", "Si", "Si", "Si", "Ge", "Ge", "Ge", "Ge", "Ge", "Ge", "Si", "Si", "Si", "Si", "Si", "Si", "Ge", "Ge", "Ge", "Ge", "Ge", "Ge", "Si", "Si", "Si", "Si", "Si", "Si", "Ge", "Ge", "Ge", "Ge", "Ge", "Ge", "Si", "Si", "Si", "Si", "Si", "Si", "Ge", "Ge", "Ge", "Ge", "Ge", "Ge", "Si", "Si", "Si", "Si", "Si", "Si", "Ge", "Ge", "Ge", "Ge", "Ge", "Ge", "Si", "Si", "Si", "Si", "Si", "Si", "Ge", "Ge", "Ge", "Ge", "Ge", "Ge", "Si", "Si", "Si", "Si", "Si", "Si", "Ge", "Ge", "Ge", "Ge", "Ge", "Ge", "Ni", "Si", "Si", "Ni", "Si", "Si", "Ni", "Si", "Ni", "Ni", "Si", "Ni", "Ni", "Si", "Ni", "Ni", "Ni", "Ni", "Ni", "Ni", "Ni", "Ni", "Ni", "Ni", "Ni", "Ni", "Nb", "Nb", "Nb", "Nb", "Nb", "Nb", "Ni", "Ni", "Ni", "Ni", "Ni", "Ni", "Ni", "Ni", "Ni", "Ni", "Ni", "Ni", "Ni", "Ni", "Ni", "Ni", "Ni", "Ni", "Nb", "Nb", "Nb", "Nb", "Nb", "Nb", "Ni", "Ni", "Ni", "Ni", "Ni", "Ni", "Ni", "Ni", "Ni", "Ni", "Ni", "Ni"], "cartesian_positions_angstrom": [[7.278, 4.98, -15.494], [1.891, 1.058, -15.532], [5.34, 1.756, -15.495], [4.508, 9.002, -15.464], [2.754, 5.715, -15.443], [0.002, 9.655, -15.376], [5.188, 6.277, -14.802], [3.296, 3.145, -14.735], [7.726, 2.418, -14.723], [2.356, 10.23, -14.668], [5.806, 11.009, -14.578], [0.669, 7.25, -14.485], [3.204, 7.643, -13.943], [0.339, 11.751, -13.975], [3.717, 0.645, -13.971], [1.356, 4.553, -13.923], [5.674, 3.795, -13.88], [6.053, 8.336, -13.672], [7.256, 5.349, -13.186], [3.688, 5.256, -13.112], [5.97, 1.476, -13.099], [1.83, 1.909, -13.026], [4.157, 9.799, -12.839], [0.135, 9.544, -12.862], [2.122, 8.752, -12.315], [7.744, 3.263, -12.216], [4.006, 2.878, -12.212], [2.071, 11.195, -12.246], [4.375, 7.254, -11.972], [6.187, 11.121, -12.017], [0.064, 0.866, -11.919], [2.063, 4.1, -11.837], [4.161, 0.467, -11.823], [2.033, 6.541, -11.707], [7.595, 7.362, -11.662], [5.714, 4.281, -11.51], [5.869, 8.85, -11.232], [0.011, 5.213, -10.6], [3.911, 5.362, -10.586], [0.072, 10.258, -10.585], [3.883, 10.083, -10.484], [0.02, 2.483, -10.039], [3.933, 2.161, -10.048], [1.943, 5.852, -9.362], [5.87, 5.725, -9.24], [5.915, 9.738, -9.091], [1.925, 9.854, -9.081], [5.908, 2.008, -8.768], [1.964, 2.035, -8.775], [1.928, 7.777, -7.796], [5.875, 7.722, -7.753], [5.902, 11.684, -7.622], [1.986, 4.087, -7.607], [1.951, 11.741, -7.574], [5.884, 4.014, -7.526], [3.935, -0.016, -6.23], [3.915, 3.953, -6.206], [3.897, 7.826, -6.331], [-0.007, -0.019, -6.21], [0.028, 3.952, -6.219], [-0.007, 7.824, -6.313], [3.921, 1.96, -4.852], [3.921, 5.881, -4.852], [3.921, 9.802, -4.852], [0.0, 1.96, -4.852], [0.0, 5.881, -4.852], [0.0, 9.802, -4.852], [5.881, 9.802, -3.465], [5.881, 1.96, -3.465], [5.881, 5.881, -3.465], [1.96, 9.802, -3.465], [1.96, 1.96, -3.465], [1.96, 5.881, -3.465], [5.881, 0.0, -2.079], [5.881, 3.921, -2.079], [5.881, 7.841, -2.079], [1.96, 0.0, -2.079], [1.96, 3.921, -2.079], [1.96, 7.841, -2.079], [0.0, 7.841, -0.693], [0.0, 0.0, -0.693], [0.0, 3.921, -0.693], [3.921, 7.841, -0.693], [3.921, 0.0, -0.693], [3.921, 3.921, -0.693], [0.0, 9.802, 0.693], [0.0, 1.96, 0.693], [0.0, 5.881, 0.693], [3.921, 9.802, 0.693], [3.921, 1.96, 0.693], [3.921, 5.881, 0.693], [1.96, 5.881, 2.079], [1.96, 9.802, 2.079], [1.96, 1.96, 2.079], [5.881, 5.881, 2.079], [5.881, 9.802, 2.079], [5.881, 1.96, 2.079], [1.96, 7.841, 3.465], [1.96, 0.0, 3.465], [1.96, 3.921, 3.465], [5.881, 7.841, 3.465], [5.881, 0.0, 3.465], [5.881, 3.921, 3.465], [3.921, 3.921, 4.852], [3.921, 7.841, 4.852], [3.921, 0.0, 4.852], [7.841, 3.921, 4.852], [7.841, 7.841, 4.852], [7.841, 0.0, 4.852], [3.934, 5.902, 6.187], [3.903, 9.785, 6.218], [3.89, 1.942, 6.222], [7.862, 5.861, 6.27], [7.872, 9.822, 6.3], [7.842, 1.963, 6.283], [2.023, 5.928, 7.62], [5.836, 1.945, 7.646], [1.978, 1.943, 7.679], [5.856, 5.911, 7.611], [2.021, 9.886, 7.716], [5.839, 9.802, 7.626], [5.202, 3.95, 8.865], [2.141, 7.88, 9.047], [2.424, 3.946, 8.928], [2.22, 0.069, 9.189], [5.85, 7.861, 9.057], [5.314, 11.707, 8.966], [6.117, 1.931, 10.05], [7.996, 3.256, 10.626], [7.813, 9.73, 10.661], [3.918, 0.385, 10.808], [2.067, 6.7, 11.264], [3.954, 3.211, 11.044], [4.012, 7.79, 10.654], [6.002, 6.417, 11.096], [7.921, 7.575, 10.49], [1.063, 11.58, 11.23], [-0.704, 1.331, 12.036], [2.006, 4.309, 11.214], [6.002, 4.129, 11.12], [4.136, 9.968, 11.29], [6.266, -0.494, 11.054], [1.908, 9.031, 11.721], [5.99, 8.831, 11.816], [7.883, 5.498, 12.035], [2.371, 1.783, 11.986], [4.087, 5.469, 11.98], [0.425, 3.158, 12.901], [4.937, 2.039, 12.668], [5.643, 6.938, 13.19], [7.678, 10.228, 12.912], [2.179, 5.943, 13.274], [2.91, 10.963, 12.905], [5.414, 11.314, 13.53], [2.88, 3.569, 13.68], [3.594, 8.29, 13.544], [8.078, 7.669, 13.495], [6.11, 4.425, 13.711], [1.036, 0.575, 13.858], [0.54, 5.061, 14.563], [3.438, 1.099, 14.374], [6.004, 8.988, 14.423], [6.711, 1.802, 14.39], [4.141, 5.753, 14.577], [1.571, 9.62, 14.467], [6.461, 6.519, 15.34], [1.112, 2.726, 15.256], [3.818, 10.359, 15.186], [2.075, 7.125, 15.322], [4.762, 3.041, 15.256], [7.354, 10.94, 15.278], [4.4, 7.804, 16.032], [6.955, 3.818, 16.096], [1.811, -0.158, 16.108], [2.549, 4.62, 16.077], [5.188, 0.597, 16.027], [7.822, 8.503, 16.067], [4.973, 5.204, 16.893], [7.549, 1.261, 16.826], [2.346, 9.115, 16.895], [5.702, 9.896, 16.87], [0.5, 6.016, 16.927], [3.062, 2.037, 16.817], [2.896, 6.641, 17.694], [5.45, 2.63, 17.628], [0.224, 10.537, 17.671], [6.265, 7.388, 17.676], [1.056, 3.403, 17.651], [3.652, 11.253, 17.651], [0.705, 8.146, 18.528], [3.345, 4.111, 18.411], [5.908, 0.201, 18.452], [4.244, 8.573, 18.516], [6.932, 4.592, 18.485], [1.598, 0.738, 18.46]]}, "structure_relaxed_in_r2scan": {"lattice_angstrom": [[7.841, 0.0, 0.0], [0.0, 11.762, 0.0], [2.014, 0.463, 34.725]], "species": ["Ni", "Ni", "Ni", "Ni", "Ni", "Ni", "Nb", "Nb", "Nb", "Nb", "Nb", "Nb", "Ni", "Ni", "Ni", "Ni", "Ni", "Ni", "Si", "Ni", "Ni", "Ni", "Ni", "Ni", "Si", "Ni", "Ni", "Ni", "Si", "Ni", "Si", "Si", "Si", "Ni", "Ge", "Ge", "Ni", "Ni", "Ni", "Ge", "Ge", "Ge", "Ge", "Si", "Si", "Si", "Si", "Si", "Si", "Ge", "Ge", "Ge", "Ge", "Ge", "Ge", "Si", "Si", "Si", "Si", "Si", "Si", "Ge", "Ge", "Ge", "Ge", "Ge", "Ge", "Si", "Si", "Si", "Si", "Si", "Si", "Ge", "Ge", "Ge", "Ge", "Ge", "Ge", "Si", "Si", "Si", "Si", "Si", "Si", "Ge", "Ge", "Ge", "Ge", "Ge", "Ge", "Si", "Si", "Si", "Si", "Si", "Si", "Ge", "Ge", "Ge", "Ge", "Ge", "Ge", "Si", "Si", "Si", "Si", "Si", "Si", "Ge", "Ge", "Ge", "Ge", "Ge", "Ge", "Si", "Si", "Si", "Si", "Si", "Si", "Ge", "Ge", "Ge", "Ge", "Ge", "Ge", "Ni", "Si", "Si", "Ni", "Si", "Si", "Ni", "Si", "Ni", "Ni", "Si", "Ni", "Ni", "Si", "Ni", "Ni", "Ni", "Ni", "Ni", "Ni", "Ni", "Ni", "Ni", "Ni", "Ni", "Ni", "Nb", "Nb", "Nb", "Nb", "Nb", "Nb", "Ni", "Ni", "Ni", "Ni", "Ni", "Ni", "Ni", "Ni", "Ni", "Ni", "Ni", "Ni", "Ni", "Ni", "Ni", "Ni", "Ni", "Ni", "Nb", "Nb", "Nb", "Nb", "Nb", "Nb", "Ni", "Ni", "Ni", "Ni", "Ni", "Ni", "Ni", "Ni", "Ni", "Ni", "Ni", "Ni"], "cartesian_positions_angstrom": [[7.244, 5.02, -15.464], [1.853, 1.116, -15.543], [5.295, 1.805, -15.51], [4.473, 9.02, -15.486], [2.751, 5.737, -15.408], [-0.025, 9.684, -15.4], [5.195, 6.332, -14.742], [3.277, 3.197, -14.732], [7.693, 2.454, -14.733], [2.321, 10.263, -14.654], [5.75, 11.04, -14.614], [0.661, 7.286, -14.447], [3.2, 7.677, -13.945], [0.294, 11.77, -13.987], [3.655, 0.695, -13.989], [1.313, 4.581, -13.911], [5.666, 3.837, -13.848], [6.037, 8.435, -13.662], [7.25, 5.394, -13.106], [3.721, 5.277, -13.063], [5.941, 1.502, -13.126], [1.792, 1.976, -13.049], [4.13, 9.837, -12.785], [0.172, 9.569, -12.878], [2.116, 8.772, -12.3], [7.725, 3.305, -12.193], [3.976, 2.867, -12.171], [2.052, 11.256, -12.262], [4.333, 7.361, -11.949], [6.232, 11.118, -12.13], [0.036, 0.908, -11.941], [2.058, 4.094, -11.849], [4.215, 0.403, -11.89], [1.953, 6.529, -11.789], [7.543, 7.406, -11.616], [5.641, 4.294, -11.48], [5.875, 8.924, -11.208], [-0.04, 5.236, -10.585], [3.893, 5.536, -10.573], [0.086, 10.374, -10.606], [3.874, 10.085, -10.434], [0.046, 2.513, -10.03], [3.96, 1.959, -10.057], [1.896, 5.871, -9.373], [5.867, 5.765, -9.245], [5.952, 9.712, -9.053], [1.894, 9.845, -9.049], [5.932, 1.98, -8.771], [1.985, 2.008, -8.782], [1.91, 7.759, -7.782], [5.878, 7.714, -7.717], [5.929, 11.673, -7.615], [2.001, 4.087, -7.635], [1.956, 11.734, -7.559], [5.872, 4.019, -7.556], [3.948, -0.016, -6.23], [3.917, 3.951, -6.204], [3.888, 7.825, -6.321], [0.006, -0.021, -6.195], [0.027, 3.949, -6.235], [-0.01, 7.82, -6.289], [3.921, 1.96, -4.852], [3.921, 5.881, -4.852], [3.921, 9.802, -4.852], [0.0, 1.96, -4.852], [0.0, 5.881, -4.852], [0.0, 9.802, -4.852], [5.881, 9.802, -3.465], [5.881, 1.96, -3.465], [5.881, 5.881, -3.465], [1.96, 9.802, -3.465], [1.96, 1.96, -3.465], [1.96, 5.881, -3.465], [5.881, 0.0, -2.079], [5.881, 3.921, -2.079], [5.881, 7.841, -2.079], [1.96, 0.0, -2.079], [1.96, 3.921, -2.079], [1.96, 7.841, -2.079], [0.0, 7.841, -0.693], [0.0, 0.0, -0.693], [0.0, 3.921, -0.693], [3.921, 7.841, -0.693], [3.921, 0.0, -0.693], [3.921, 3.921, -0.693], [0.0, 9.802, 0.693], [0.0, 1.96, 0.693], [0.0, 5.881, 0.693], [3.921, 9.802, 0.693], [3.921, 1.96, 0.693], [3.921, 5.881, 0.693], [1.96, 5.881, 2.079], [1.96, 9.802, 2.079], [1.96, 1.96, 2.079], [5.881, 5.881, 2.079], [5.881, 9.802, 2.079], [5.881, 1.96, 2.079], [1.96, 7.841, 3.465], [1.96, 0.0, 3.465], [1.96, 3.921, 3.465], [5.881, 7.841, 3.465], [5.881, 0.0, 3.465], [5.881, 3.921, 3.465], [3.921, 3.921, 4.852], [3.921, 7.841, 4.852], [3.921, 0.0, 4.852], [7.841, 3.921, 4.852], [7.841, 7.841, 4.852], [7.841, 0.0, 4.852], [3.965, 5.905, 6.196], [3.895, 9.79, 6.226], [3.925, 1.934, 6.197], [7.858, 5.864, 6.283], [7.868, 9.82, 6.321], [7.88, 1.96, 6.26], [2.048, 5.965, 7.604], [5.876, 1.903, 7.585], [2.032, 1.939, 7.64], [5.867, 5.903, 7.665], [2.027, 9.938, 7.744], [5.82, 9.736, 7.643], [5.285, 3.884, 8.886], [2.183, 7.93, 9.067], [2.541, 3.95, 8.848], [2.256, 0.129, 9.25], [5.81, 7.828, 9.156], [5.322, 11.658, 8.95], [6.158, 1.842, 9.928], [8.261, 2.587, 10.601], [7.947, 9.725, 10.748], [4.013, 0.4, 10.842], [2.053, 6.362, 10.931], [4.023, 3.087, 10.988], [4.0, 7.645, 10.747], [6.083, 6.284, 11.184], [7.93, 7.518, 10.448], [0.697, 11.952, 11.065], [-1.112, 1.428, 12.111], [1.982, 4.098, 11.098], [6.211, 3.892, 11.193], [4.147, 9.898, 11.357], [6.247, -0.578, 11.063], [1.925, 8.688, 11.744], [6.048, 8.749, 11.698], [8.007, 5.486, 12.035], [2.358, 1.731, 11.973], [4.153, 5.236, 11.913], [0.344, 3.136, 12.852], [4.754, 2.199, 12.877], [5.461, 6.993, 13.175], [7.646, 10.261, 12.893], [2.317, 6.303, 13.064], [2.739, 10.978, 12.768], [5.298, 11.347, 13.5], [2.778, 3.717, 13.655], [3.558, 8.492, 13.667], [8.008, 7.669, 13.554], [6.122, 4.501, 13.7], [0.91, 0.605, 13.772], [0.676, 5.141, 14.463], [3.26, 1.156, 14.398], [5.972, 9.041, 14.424], [6.637, 1.868, 14.434], [4.093, 5.747, 14.597], [1.493, 9.689, 14.501], [6.435, 6.552, 15.297], [1.104, 2.713, 15.231], [3.733, 10.512, 15.225], [2.065, 7.165, 15.311], [4.684, 3.16, 15.254], [7.276, 11.006, 15.263], [4.404, 7.843, 16.057], [6.983, 3.926, 16.043], [1.742, -0.036, 16.073], [2.531, 4.646, 16.102], [5.128, 0.674, 16.015], [7.784, 8.549, 16.08], [4.965, 5.249, 16.898], [7.516, 1.317, 16.824], [2.323, 9.161, 16.878], [5.663, 9.964, 16.858], [0.499, 6.089, 16.904], [3.043, 2.116, 16.824], [2.888, 6.697, 17.715], [5.453, 2.724, 17.596], [0.201, 10.596, 17.638], [6.261, 7.404, 17.699], [1.029, 3.463, 17.652], [3.598, 11.299, 17.659], [0.716, 8.193, 18.524], [3.345, 4.186, 18.418], [5.88, 0.27, 18.426], [4.218, 8.66, 18.5], [6.924, 4.712, 18.474], [1.575, 0.804, 18.444]]}}, {"contact_face": "(010)", "contact_strains_percent": [4.0, -2.8], "area_angstrom2": 76.9, "formula": "Ge45Nb24Ni81Si50", "electron_barrier_eV": 0.74, "hole_barrier_eV": 0.3, "interface_energy_J_per_m2": 0.4, "rough_electron_barriers_at_the_semiconductors_upper_and_lower_faces_from_the_field_in_its_middle_eV": [0.62, 0.85], "depth_of_the_deepest_atom_whose_bonding_differs_from_the_bulks_angstrom": 4.1, "k_mesh": [4, 4, 1], "largest_force_eV_per_angstrom": 0.091, "relaxation_settled": true, "thickest_mixed_layer_angstrom": 2.5, "contact_atoms": 105, "contact_atoms_over_3.6_angstrom_from_the_semiconductors": 60, "structure_from_the_learned_potential": {"lattice_angstrom": [[3.921, 7.841, 0.0], [-7.841, 3.921, 0.0], [-3.797, 0.624, 41.703]], "species": ["Ni", "Ni", "Ni", "Ni", "Ni", "Ni", "Ni", "Ni", "Nb", "Nb", "Nb", "Nb", "Ni", "Ni", "Ni", "Ni", "Ni", "Si", "Si", "Ni", "Ni", "Ni", "Ni", "Si", "Ni", "Ni", "Si", "Ge", "Ni", "Ge", "Ge", "Ge", "Ni", "Ni", "Ge", "Si", "Si", "Si", "Si", "Si", "Ge", "Ge", "Ge", "Ge", "Ge", "Si", "Si", "Si", "Si", "Si", "Ge", "Ge", "Ge", "Ge", "Ge", "Si", "Si", "Si", "Si", "Si", "Ge", "Ge", "Ge", "Ge", "Ge", "Si", "Si", "Si", "Si", "Si", "Ge", "Ge", "Ge", "Ge", "Ge", "Si", "Si", "Si", "Si", "Si", "Ge", "Ge", "Ge", "Ge", "Ge", "Si", "Si", "Si", "Si", "Si", "Ge", "Ge", "Ge", "Ge", "Ge", "Si", "Si", "Si", "Si", "Si", "Ge", "Ge", "Ge", "Ge", "Ge", "Si", "Si", "Si", "Si", "Si", "Ge", "Ge", "Ge", "Ge", "Si", "Ge", "Ni", "Si", "Si", "Si", "Ni", "Ni", "Ni", "Ni", "Ni", "Ni", "Si", "Si", "Ni", "Ni", "Nb", "Nb", "Nb", "Ni", "Ni", "Nb", "Ni", "Ni", "Ni", "Ni", "Ni", "Ni", "Ni", "Ni", "Ni", "Ni", "Ni", "Ni", "Nb", "Nb", "Nb", "Nb", "Ni", "Ni", "Ni", "Ni", "Ni", "Ni", "Ni", "Ni", "Ni", "Ni", "Ni", "Ni", "Nb", "Nb", "Nb", "Nb", "Ni", "Ni", "Ni", "Ni", "Ni", "Ni", "Ni", "Ni", "Ni", "Ni", "Ni", "Ni", "Nb", "Nb", "Nb", "Nb", "Ni", "Ni", "Ni", "Ni", "Ni", "Ni", "Ni", "Ni", "Ni", "Ni", "Ni", "Ni", "Nb", "Nb", "Nb", "Nb"], "cartesian_positions_angstrom": [[-5.705, 4.083, -14.94], [0.239, 6.076, -15.105], [-3.766, 8.016, -14.994], [-3.959, 10.652, -15.003], [-5.966, 6.706, -14.92], [-2.022, 4.708, -14.996], [-0.05, 8.614, -14.975], [-1.655, 2.165, -14.914], [-1.835, 7.013, -13.962], [-3.723, 3.095, -13.958], [2.182, 5.241, -13.796], [0.235, 1.172, -13.573], [-2.112, 9.48, -13.697], [1.899, 7.767, -13.702], [-4.167, 5.633, -13.483], [-0.055, 3.873, -13.598], [0.151, 6.349, -12.692], [-5.948, 6.947, -12.514], [-1.747, 2.608, -12.318], [-3.997, 10.536, -12.514], [-1.959, 4.969, -12.432], [0.081, 8.842, -12.338], [-3.784, 7.885, -12.231], [-1.908, 11.349, -12.454], [-5.627, 5.285, -11.133], [-3.788, 3.54, -11.541], [-1.618, 7.482, -11.45], [2.347, 7.927, -11.321], [-0.127, 2.103, -10.775], [0.208, 4.68, -11.062], [-3.475, 5.77, -10.671], [-3.908, 9.467, -10.463], [0.307, 7.058, -10.319], [-1.828, 3.939, -10.063], [-3.89, 1.764, -10.051], [-1.519, 6.101, -9.182], [-6.369, 5.847, -9.112], [1.901, 5.881, -9.127], [-1.596, 1.884, -9.038], [-2.06, 9.783, -8.925], [2.032, 7.79, -7.604], [-5.947, 7.811, -7.728], [-5.942, 3.964, -7.648], [-1.888, 3.96, -7.666], [-1.988, 7.83, -7.556], [0.024, 7.848, -6.246], [-3.908, 3.945, -6.316], [-3.994, 7.817, -6.267], [0.02, -0.01, -6.188], [0.018, 3.932, -6.244], [-3.921, 1.96, -4.852], [-3.921, 5.881, -4.852], [-3.921, 9.802, -4.852], [0.0, 1.96, -4.852], [0.0, 5.881, -4.852], [1.96, 5.881, -3.465], [-1.96, 1.96, -3.465], [-1.96, 5.881, -3.465], [-1.96, 9.802, -3.465], [-5.881, 5.881, -3.465], [1.96, 7.841, -2.079], [-1.96, 3.921, -2.079], [-1.96, 7.841, -2.079], [-5.881, 3.921, -2.079], [1.96, 3.921, -2.079], [-3.921, 7.841, -0.693], [0.0, 0.0, -0.693], [0.0, 3.921, -0.693], [0.0, 7.841, -0.693], [-3.921, 3.921, -0.693], [-3.921, 9.802, 0.693], [0.0, 1.96, 0.693], [0.0, 5.881, 0.693], [-3.921, 1.96, 0.693], [-3.921, 5.881, 0.693], [-1.96, 5.881, 2.079], [-1.96, 9.802, 2.079], [-5.881, 5.881, 2.079], [1.96, 5.881, 2.079], [-1.96, 1.96, 2.079], [-1.96, 7.841, 3.465], [-5.881, 3.921, 3.465], [1.96, 3.921, 3.465], [1.96, 7.841, 3.465], [-1.96, 3.921, 3.465], [0.0, 3.921, 4.852], [0.0, 7.841, 4.852], [-3.921, 3.921, 4.852], [-3.921, 7.841, 4.852], [0.0, 0.0, 4.852], [0.012, 5.878, 6.228], [-3.918, 1.965, 6.247], [-3.905, 5.864, 6.228], [-3.933, 9.815, 6.262], [-0.018, 1.957, 6.255], [-1.938, 5.82, 7.607], [-5.866, 5.859, 7.605], [-1.957, 9.844, 7.637], [1.934, 5.924, 7.668], [-1.981, 1.933, 7.678], [-1.932, 7.813, 8.892], [1.942, 3.9, 8.964], [-1.973, 3.883, 9.079], [-5.907, 3.961, 9.098], [1.959, 7.859, 9.155], [-3.884, 7.936, 10.229], [0.034, 3.676, 10.399], [-0.11, 7.865, 10.436], [-3.945, 4.102, 10.485], [-7.818, 3.934, 10.577], [0.04, 5.758, 11.515], [-3.111, 9.583, 11.737], [-3.927, 6.139, 11.747], [-0.008, 2.193, 12.372], [-0.829, 8.797, 12.53], [-3.79, 3.14, 12.68], [-3.984, 11.562, 12.782], [2.02, 6.195, 12.851], [-1.777, 5.571, 13.153], [-5.638, 7.426, 13.19], [-5.764, 5.098, 13.7], [-1.766, 3.229, 13.87], [0.135, 7.287, 13.98], [-3.908, 9.234, 13.959], [0.386, 4.753, 14.01], [-3.644, 6.618, 14.064], [-1.768, 0.816, 14.138], [-1.976, 10.66, 14.181], [0.278, 9.594, 15.096], [-7.591, 3.818, 15.245], [-1.924, 8.167, 15.256], [-3.78, 4.354, 15.263], [0.197, 2.448, 15.265], [-1.544, 5.639, 15.324], [-5.44, 7.689, 15.376], [2.016, 6.271, 15.479], [-5.561, 2.762, 16.489], [-1.88, 3.365, 16.506], [-1.662, 0.838, 16.536], [-5.794, 5.316, 16.499], [0.341, 4.692, 16.587], [-3.83, 9.264, 16.567], [0.034, 7.311, 16.577], [-3.577, 6.642, 16.577], [1.95, 6.37, 17.886], [-1.962, 8.314, 17.804], [0.004, 2.424, 17.799], [-3.92, 4.378, 17.791], [-1.645, 5.694, 17.858], [-5.559, 7.647, 17.868], [-3.63, 1.797, 17.774], [-7.537, 3.764, 17.811], [0.053, 7.319, 19.095], [-3.854, 9.269, 19.09], [-1.903, 3.368, 19.069], [-5.818, 5.33, 19.07], [0.345, 4.701, 19.124], [-3.571, 6.664, 19.11], [-1.628, 0.804, 19.092], [-5.544, 2.75, 19.076], [-1.55, 5.655, 20.369], [-5.47, 7.615, 20.365], [-3.516, 1.744, 20.352], [-7.433, 3.696, 20.352], [2.043, 6.313, 20.389], [-1.874, 8.275, 20.361], [0.081, 2.382, 20.366], [-3.833, 4.341, 20.357], [0.34, 4.704, 21.625], [-3.57, 6.667, 21.61], [-1.62, 0.795, 21.625], [-5.529, 2.753, 21.619], [0.06, 7.315, 21.642], [-3.858, 9.265, 21.638], [-1.902, 3.382, 21.639], [-5.822, 5.337, 21.629], [1.952, 6.354, 22.903], [-1.956, 8.327, 22.893], [-0.012, 2.426, 22.914], [-3.922, 4.402, 22.9], [-1.642, 5.709, 22.889], [-5.57, 7.658, 22.866], [-3.596, 1.792, 22.912], [-7.527, 3.742, 22.871], [0.066, 7.316, 24.161], [-3.866, 9.259, 24.153], [-1.898, 3.387, 24.186], [-5.836, 5.338, 24.156], [0.324, 4.698, 24.172], [-3.572, 6.68, 24.135], [-1.623, 0.79, 24.188], [-5.517, 2.764, 24.185], [-1.553, 5.682, 25.427], [-5.504, 7.593, 25.348], [-3.498, 1.774, 25.491], [-7.425, 3.675, 25.376], [2.029, 6.289, 25.444], [-1.854, 8.309, 25.426], [0.041, 2.376, 25.503], [-3.824, 4.369, 25.456]]}, "structure_relaxed_in_r2scan": {"lattice_angstrom": [[3.921, 7.841, 0.0], [-7.841, 3.921, 0.0], [-3.792, 0.654, 41.681]], "species": ["Ni", "Ni", "Ni", "Ni", "Ni", "Ni", "Ni", "Ni", "Nb", "Nb", "Nb", "Nb", "Ni", "Ni", "Ni", "Ni", "Ni", "Si", "Si", "Ni", "Ni", "Ni", "Ni", "Si", "Ni", "Ni", "Si", "Ge", "Ni", "Ge", "Ge", "Ge", "Ni", "Ni", "Ge", "Si", "Si", "Si", "Si", "Si", "Ge", "Ge", "Ge", "Ge", "Ge", "Si", "Si", "Si", "Si", "Si", "Ge", "Ge", "Ge", "Ge", "Ge", "Si", "Si", "Si", "Si", "Si", "Ge", "Ge", "Ge", "Ge", "Ge", "Si", "Si", "Si", "Si", "Si", "Ge", "Ge", "Ge", "Ge", "Ge", "Si", "Si", "Si", "Si", "Si", "Ge", "Ge", "Ge", "Ge", "Ge", "Si", "Si", "Si", "Si", "Si", "Ge", "Ge", "Ge", "Ge", "Ge", "Si", "Si", "Si", "Si", "Si", "Ge", "Ge", "Ge", "Ge", "Ge", "Si", "Si", "Si", "Si", "Si", "Ge", "Ge", "Ge", "Ge", "Si", "Ge", "Ni", "Si", "Si", "Si", "Ni", "Ni", "Ni", "Ni", "Ni", "Ni", "Si", "Si", "Ni", "Ni", "Nb", "Nb", "Nb", "Ni", "Ni", "Nb", "Ni", "Ni", "Ni", "Ni", "Ni", "Ni", "Ni", "Ni", "Ni", "Ni", "Ni", "Ni", "Nb", "Nb", "Nb", "Nb", "Ni", "Ni", "Ni", "Ni", "Ni", "Ni", "Ni", "Ni", "Ni", "Ni", "Ni", "Ni", "Nb", "Nb", "Nb", "Nb", "Ni", "Ni", "Ni", "Ni", "Ni", "Ni", "Ni", "Ni", "Ni", "Ni", "Ni", "Ni", "Nb", "Nb", "Nb", "Nb", "Ni", "Ni", "Ni", "Ni", "Ni", "Ni", "Ni", "Ni", "Ni", "Ni", "Ni", "Ni", "Nb", "Nb", "Nb", "Nb"], "cartesian_positions_angstrom": [[-5.715, 4.049, -14.965], [0.207, 6.041, -15.126], [-3.778, 8.001, -15.034], [-3.966, 10.637, -14.991], [-5.966, 6.676, -14.937], [-2.045, 4.672, -15.002], [-0.062, 8.582, -14.969], [-1.679, 2.132, -14.918], [-1.883, 6.979, -13.97], [-3.752, 3.079, -13.95], [2.166, 5.232, -13.807], [0.254, 1.152, -13.598], [-2.125, 9.474, -13.682], [1.892, 7.745, -13.689], [-4.201, 5.604, -13.472], [-0.082, 3.827, -13.645], [0.109, 6.354, -12.715], [-5.98, 6.941, -12.533], [-1.74, 2.552, -12.363], [-4.004, 10.515, -12.485], [-1.969, 4.877, -12.459], [0.104, 8.856, -12.33], [-3.803, 7.88, -12.2], [-1.921, 11.32, -12.401], [-5.603, 5.308, -11.163], [-3.805, 3.499, -11.518], [-1.616, 7.539, -11.454], [2.347, 7.94, -11.319], [-0.114, 2.151, -10.773], [0.149, 4.65, -11.132], [-3.438, 5.776, -10.737], [-3.901, 9.496, -10.423], [0.31, 6.999, -10.348], [-1.851, 3.971, -10.046], [-3.853, 1.7, -10.017], [-1.478, 6.09, -9.159], [-6.326, 5.844, -9.128], [1.914, 5.946, -9.083], [-1.566, 1.903, -9.022], [-2.03, 9.77, -8.912], [2.043, 7.826, -7.56], [-5.943, 7.82, -7.741], [-5.937, 3.965, -7.646], [-1.881, 3.949, -7.644], [-1.992, 7.81, -7.547], [0.02, 7.85, -6.233], [-3.915, 3.944, -6.306], [-3.996, 7.822, -6.262], [0.037, -0.006, -6.171], [0.032, 3.929, -6.238], [-3.921, 1.96, -4.852], [-3.921, 5.881, -4.852], [-3.921, 9.802, -4.852], [0.0, 1.96, -4.852], [0.0, 5.881, -4.852], [1.96, 5.881, -3.465], [-1.96, 1.96, -3.465], [-1.96, 5.881, -3.465], [-1.96, 9.802, -3.465], [-5.881, 5.881, -3.465], [1.96, 7.841, -2.079], [-1.96, 3.921, -2.079], [-1.96, 7.841, -2.079], [-5.881, 3.921, -2.079], [1.96, 3.921, -2.079], [-3.921, 7.841, -0.693], [0.0, 0.0, -0.693], [0.0, 3.921, -0.693], [0.0, 7.841, -0.693], [-3.921, 3.921, -0.693], [-3.921, 9.802, 0.693], [0.0, 1.96, 0.693], [0.0, 5.881, 0.693], [-3.921, 1.96, 0.693], [-3.921, 5.881, 0.693], [-1.96, 5.881, 2.079], [-1.96, 9.802, 2.079], [-5.881, 5.881, 2.079], [1.96, 5.881, 2.079], [-1.96, 1.96, 2.079], [-1.96, 7.841, 3.465], [-5.881, 3.921, 3.465], [1.96, 3.921, 3.465], [1.96, 7.841, 3.465], [-1.96, 3.921, 3.465], [0.0, 3.921, 4.852], [0.0, 7.841, 4.852], [-3.921, 3.921, 4.852], [-3.921, 7.841, 4.852], [0.0, 0.0, 4.852], [0.012, 5.877, 6.227], [-3.914, 1.967, 6.24], [-3.896, 5.864, 6.227], [-3.927, 9.812, 6.264], [-0.006, 1.957, 6.253], [-1.931, 5.817, 7.611], [-5.851, 5.856, 7.595], [-1.945, 9.847, 7.633], [1.932, 5.908, 7.657], [-1.972, 1.928, 7.66], [-1.916, 7.82, 8.89], [1.939, 3.888, 8.958], [-1.966, 3.866, 9.074], [-5.883, 3.969, 9.095], [1.971, 7.843, 9.129], [-3.881, 7.977, 10.209], [0.036, 3.652, 10.404], [-0.082, 7.838, 10.431], [-3.922, 4.116, 10.486], [-7.809, 3.919, 10.542], [0.039, 5.728, 11.522], [-3.074, 9.618, 11.702], [-3.807, 6.177, 11.698], [0.0, 2.163, 12.388], [-0.876, 8.775, 12.511], [-3.829, 3.127, 12.668], [-4.033, 11.578, 12.752], [2.041, 6.132, 12.839], [-1.817, 5.47, 13.133], [-5.63, 7.408, 13.132], [-5.839, 5.128, 13.839], [-1.795, 3.196, 13.877], [0.176, 7.339, 14.0], [-3.878, 9.31, 13.956], [0.374, 4.777, 13.938], [-3.646, 6.625, 14.02], [-1.767, 0.814, 14.158], [-1.951, 10.674, 14.23], [0.286, 9.613, 15.123], [-7.6, 3.808, 15.245], [-1.92, 8.174, 15.256], [-3.773, 4.388, 15.252], [0.184, 2.468, 15.267], [-1.527, 5.679, 15.298], [-5.428, 7.695, 15.322], [2.015, 6.282, 15.483], [-5.571, 2.782, 16.515], [-1.891, 3.389, 16.512], [-1.662, 0.861, 16.54], [-5.805, 5.33, 16.51], [0.334, 4.719, 16.566], [-3.838, 9.267, 16.564], [0.037, 7.33, 16.581], [-3.573, 6.659, 16.553], [1.923, 6.381, 17.891], [-1.98, 8.339, 17.809], [-0.008, 2.446, 17.796], [-3.927, 4.401, 17.786], [-1.659, 5.716, 17.839], [-5.575, 7.664, 17.844], [-3.635, 1.815, 17.778], [-7.554, 3.779, 17.808], [0.045, 7.339, 19.088], [-3.869, 9.281, 19.076], [-1.909, 3.388, 19.047], [-5.827, 5.337, 19.044], [0.337, 4.72, 19.106], [-3.579, 6.68, 19.096], [-1.634, 0.815, 19.089], [-5.551, 2.754, 19.074], [-1.556, 5.666, 20.351], [-5.472, 7.626, 20.347], [-3.515, 1.75, 20.348], [-7.433, 3.702, 20.347], [2.044, 6.316, 20.383], [-1.88, 8.284, 20.356], [0.085, 2.392, 20.348], [-3.836, 4.352, 20.342], [0.328, 4.713, 21.602], [-3.58, 6.677, 21.592], [-1.624, 0.803, 21.604], [-5.534, 2.761, 21.61], [0.055, 7.325, 21.637], [-3.862, 9.272, 21.631], [-1.908, 3.39, 21.623], [-5.827, 5.345, 21.616], [1.939, 6.362, 22.891], [-1.967, 8.341, 22.884], [-0.028, 2.432, 22.892], [-3.942, 4.409, 22.88], [-1.653, 5.726, 22.862], [-5.588, 7.669, 22.843], [-3.598, 1.804, 22.896], [-7.537, 3.751, 22.857], [0.066, 7.33, 24.144], [-3.872, 9.26, 24.13], [-1.905, 3.398, 24.161], [-5.842, 5.34, 24.138], [0.321, 4.704, 24.144], [-3.576, 6.681, 24.113], [-1.622, 0.788, 24.183], [-5.517, 2.764, 24.178], [-1.565, 5.682, 25.388], [-5.51, 7.597, 25.322], [-3.506, 1.77, 25.459], [-7.425, 3.664, 25.356], [2.03, 6.283, 25.428], [-1.859, 8.299, 25.414], [0.047, 2.38, 25.475], [-3.829, 4.376, 25.429]]}}], "notes_on_the_results": {"notes": ["in all of its cells the two crystals have mixed, so the interface isn't abrupt: the barrier there is that of the mixed layer found, and not of the contact's own crystal and face, and the interface energy includes the heat of that reaction, as far as this thin cell and short search let it go", "the search could add or remove atoms at the chemical potentials given, as if from a reservoir, and the interface energy includes what that gained; had the two crystals been their only source, with pure elements left over, the same cells would give 0.53 J/m², or less if those elements reacted in turn"]}, "run_times": ["structure search with the learned potential PET-MAD, 3 runs (195 to 226 atoms): 789 to 1,266 s each on 16 vCPUs (AMD EPYC).", "r²SCAN relaxation in our DFT code, 2 runs (195 to 200 atoms): 521 to 740 s each on 16 vCPUs (AMD EPYC, Intel Xeon).", "r²SCAN single point in our DFT code (195 atoms): 2,011 s on 16 vCPUs (AMD EPYC).", "r²SCAN single point in our DFT code (200 atoms): 296 s on 60 vCPUs (AMD EPYC)."]}